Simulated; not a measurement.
{"formula": "NbPd5As", "space_group": "P4/mmm", "property": "orbital make-up of the electronic states", "method": {"name": "r²SCAN, with Löwdin's projections of the states", "program": "our DFT code", "known_error": "In our tests on 61 crystals, our DFT code and VASP agreed within 0.05 eV on a centre and 1 point on a share nine times in ten, but another choice of orbitals often changes a share by 10 to 60% of itself, and typically moves a centre by 0.1 eV, or by 0.3 for an early metal's d and 0.7 for a metal's p."}, "notes": ["Our DFT code projects the states on free atoms' orbitals, made orthogonal by Löwdin's method, and our own script averages over energy, so counts and shares are approximate.", "A shell's centre is the mean energy of the middle 80% of its filled states, over all its element's atoms, and its marks are the means around their 10% and 90% points. Its count includes its share of the bonds, so a formally empty shell has one too.", "Energies are from the Fermi level, and states are counted down to −12 eV, or −17 for Nb 4d, As 4s and As 4p. A shell may have gaps between its marks, so its centre is a mean and needn't be a level. Weight in a distant band can pull a mark far out, and the centre too.", "Densities of states are of both spins, and are converged to about 5%, except beside narrow peaks and in dips. Those at the Fermi level are averaged over about 0.1 eV, so beside a steep edge they take in its tail.", "The rest of the states lies in shells that aren't named, such as most elements' outer s, or in no orbital, as between the atoms. Most metals' empty p shells aren't projected on, so their neighbours' counts and shares take in part of that weight."], "caution": "The crystal's structure or ground state is in some doubt; see the notes after the results.", "structure": {"cell": {"a": 3.973, "c": 7.091}, "sites": [["Nb", "1a", 0, 0, 0], ["Pd", "1c", 0.5, 0.5, 0], ["Pd", "4i", 0, 0.5, 0.2761], ["As", "1d", 0.5, 0.5, 0.5]], "relaxed_in": "r²SCAN", "starting_structure": "a calculated one from the Alexandria database"}, "values": {"filled_shells": {"Nb 4d": {"electrons_per_atom": 3.9, "centre_eV": -3.43, "lower_mark_eV": -5.8, "upper_mark_eV": -0.3}, "Pd 4d": {"electrons_per_atom": 9.2, "centre_eV": -3.87, "lower_mark_eV": -5.7, "upper_mark_eV": -2.1}, "As 4s": {"electrons_per_atom": 1.6, "centre_eV": -12.18, "lower_mark_eV": -13.2, "upper_mark_eV": -3.4}, "As 4p": {"electrons_per_atom": 3.6, "centre_eV": -4.98, "lower_mark_eV": -6.9, "upper_mark_eV": -1.2}}, "states_at_the_fermi_level_per_eV_per_atom": 0.64, "mean_states_per_eV_per_atom_in_ranges_from_the_fermi_level": {"−1.5 to 0 eV": 0.33, "−0.3 to 0 eV": 0.47, "0 to 0.3 eV": 0.98, "0 to 1.5 eV": 0.88}, "shares_at_the_fermi_level_percent": {"Nb 4d": 43, "Pd 4d": 33, "As 4p": 9, "As 4s": 2, "the rest": 12}, "states_at_the_fermi_level_per_eV_per_atom_of_its_element": {"Nb 4d": 1.96, "Pd 4d": 0.3, "As 4s": 0.098, "As 4p": 0.42}}, "ground_state": {"method": "r²SCAN", "program": "our DFT code", "energy_above_hull_meV_per_atom": 55, "magnetic_order": "ferromagnetic", "kind_of_order_is_decided_in_this_method": false}, "notes_on_the_results": {"notes": ["Within 1.5 eV of the Fermi level the density of states, per eV and atom and averaged over about 0.1 eV, is highest (1.27) at +0.35 eV. Within 1.5 eV of the Fermi level it is lowest (0.14) at −0.90 eV.", "The remaining notes are on the crystal's structure and ground state.", "The magnetic order is undecided, since the lowest states are too close to rank with confidence. DFT often gives a metal weak moments that the real one lacks, so this one's may not be real."]}, "run_times": {"this_property": ["Our DFT code, r²SCAN single point with density of states (7 atoms, 405 k-points, 2,890-point k-mesh for the density of states, spin-polarised): 29 s on 16 vCPUs (AMD EPYC)."]}}